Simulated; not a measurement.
{"formula": "Y4Te2SeS", "space_group": "P2/m", "property": "relaxed structure and formation energy", "method": {"name": "r²SCAN+rVV10", "program": "dft"}, "notes": ["A learned potential took the relaxation's first steps, and DFT finished it. No distortion of lower symmetry was looked for, except any that an order of spins or orbitals brings, so the crystal may be unstable against one.", "The values with spin–orbit coupling rest on a further run, with no atom moved. All the others leave it out.", "The hull is built from a list of measured and predicted phases of these elements, in the same method. Most of those were relaxed by a learned potential and then loosely by DFT, which in a few left the potential's cell as it was.", "In our tests the cohesive energies of 22 transition metals missed by 0.4 eV per atom on average, and a compound carries its elements' errors in proportion.", "The states at the Fermi level are averaged over about 0.1 eV.", "A label such as Y1 counts that element's sites, in the structure's order.", "Our list of phases has no other structure of this formula, so none was compared."], "values": {"formation_energy_eV_per_atom": -1.876, "energy_above_hull_meV_per_atom": 40, "cohesive_energy_eV_per_atom": 5.4, "band_gap_eV": 0.0, "states_at_fermi_level_per_eV_per_atom": 0.31, "unenhanced_sommerfeld_coefficient_mJ_per_K2_per_mol_of_atoms": 0.73, "density_g_per_cm3": 5.86, "volume_Å3_per_atom": 25.55, "magnetic_order": "none", "formation_energy_with_spin_orbit_eV_per_atom": -1.871, "band_gap_with_spin_orbit_eV": 0.0, "states_at_fermi_level_with_spin_orbit_per_eV_per_atom": 0.31, "dimensions_of_bonding": 3, "is_polar": false, "nearest_neighbours_Å": {"Y–S": 2.72, "Y–Se": 2.83, "Y–Te": 3.08}, "neighbours": {"Y1": "1 S at 2.72 Å, 2 Se at 2.83 Å and 3 Te (2 at 3.08 and 1 at 3.19 Å) [YSSe₂Te₃ octahedron, angles 83 to 96°]", "Y2": "2 S at 2.74 Å, 1 Se at 2.85 Å, 3 Te (1 at 3.08 and 2 at 3.16 Å) and 3 Y (1 at 3.63 and 2 at 3.73 Å) [YS₂SeTe₃ octahedron, angles 81 to 97°]", "Te1": "6 Y (4 at 3.16 and 2 at 3.19 Å)", "Te2": "6 Y at 3.08 Å", "Se": "6 Y (4 at 2.83 and 2 at 2.85 Å)", "S": "6 Y (2 at 2.72 and 4 at 2.74 Å)"}, "lowest_mixture_of_other_formulas": [{"formula": "Y2TeS", "space_group": "P6_3/mmc", "share_of_atoms": 0.5, "formation_energy_eV_per_atom": -1.982, "structure_is_by_analogy": true}, {"formula": "Y2TeSe", "space_group": "P6_3/mmc", "share_of_atoms": 0.5, "formation_energy_eV_per_atom": -1.85, "structure_is_by_analogy": true}], "energy_above_that_mixture_meV_per_atom": 40}, "structure": {"cell": {"a": 7.186, "b": 4.114, "c": 7.307, "beta": 108.88}, "sites": [["Y", "2m", 0.2497, 0, 0.7102], ["Y", "2n", 0.2754, 0.5, 0.294], ["Te", "1a", 0, 0, 0], ["Te", "1e", 0.5, 0.5, 0], ["Se", "1f", 0, 0.5, 0.5], ["S", "1g", 0.5, 0, 0.5]], "relaxed_in": "r²SCAN+rVV10", "before_relaxation": {"source": "a calculated one from the Alexandria database", "space_group": "P2/m", "cell": {"a": 7.247, "b": 4.133, "c": 7.357, "beta": 108.86}, "sites": [["Y", "2m", 0.2504, 0, 0.7097], ["Y", "2n", 0.2758, 0.5, 0.2941], ["Te", "1a", 0, 0, 0], ["Te", "1e", 0.5, 0.5, 0], ["Se", "1f", 0, 0.5, 0.5], ["S", "1g", 0.5, 0, 0.5]]}}, "notes_on_the_results": {"notes": ["Through its 3 Te, 2 Se and 1 S, Y1 shares edges with 12 Y, and corners with 6 Y (Y–S/Se/Te–Y 180°). Through its 3 Te, 1 Se and 2 S, Y2 shares edges with 12 Y, and corners with 6 Y (Y–S/Se/Te–Y 180°).", "The formation energy is relative to hcp Y (ferromagnetic in r²SCAN+rVV10, unlike the real metal; the moments lower that metal by about 40 meV per Y atom), trigonal Te, trigonal Se and orthorhombic S₈.", "No lower state came from starting with parallel spins."], "on_the_method": {"known_error": "On compounds with a large volume per atom in our tests, it missed measured formation enthalpies by 0.06 eV per atom and volumes by 1.7% on average. Its competing phases and elements may have used any of our builds. Put on one zero, their energies agreed within 0.13 meV per atom in nine of ten, but about one magnetic run in fifty ended in another state."}}, "run_times": {"relaxation_and_ground_state": ["The learned potential PET-MAD, first guess at the structure, which DFT may not use (8 atoms): 14 s on 4 vCPUs (AMD EPYC).", "r²SCAN+rVV10 single point, 2 runs (8 atoms): 16 s (144 k-points, light settings) and 18 s (50 k-points, spin-polarised) on 4 vCPUs (AMD EPYC).", "r²SCAN+rVV10 single point, 3 runs (8 atoms): from 8 s (144 k-points, spin-polarised, light settings) to 10 s (420 k-points) on 16 vCPUs (AMD EPYC), summing to 26 s.", "r²SCAN+rVV10 relaxation, 2 runs (8 atoms, 5 steps): 12 s (200 k-points) and 15 s (420 k-points) on 16 vCPUs (AMD EPYC).", "r²SCAN+rVV10 single point with band energies (8 atoms, 240 k-points, bands at 324 k-points): 13 s on 16 vCPUs (AMD EPYC).", "r²SCAN+rVV10 single point with density of states (8 atoms, 96 k-points, 768-point k-mesh for the density of states): 11 s on 16 vCPUs (AMD EPYC).", "r²SCAN+rVV10+SOC single point with density of states (8 atoms, 96 k-points, 768-point k-mesh for the density of states): 33 s on 16 vCPUs (AMD EPYC).", "Together these used 33 vCPU-minutes."]}}